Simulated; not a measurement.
{"formula": "Sr2Pt4Ga3P", "space_group": "P-4m2", "property": "relaxed structure and formation energy", "method": {"name": "r²SCAN", "program": "our DFT code", "known_error": "On alloys and other crystals with few anions or none in our tests, it missed measured formation enthalpies by 0.05 eV per atom and volumes by 1.5% on average. Its competing phases and elements may have used any of our builds. Put on one zero, their energies agreed within 0.13 meV per atom in nine of ten, but about one magnetic run in fifty ended in another state."}, "notes": ["A learned potential took the relaxation's first steps, and DFT finished it. No distortion of lower symmetry was looked for, except any that an order of spins or orbitals brings, so the crystal may be unstable against one.", "The values with spin–orbit coupling rest on a further run, with no atom moved. All the others leave it out. In our tests on six compounds, our DFT code and VASP differed by 0.01 eV per atom on average in the coupling's effect on the formation energy.", "The hull is built from a list of measured and predicted phases of these elements, in the same method. Most of those were relaxed by a learned potential and then loosely by DFT, which in a few left the potential's cell as it was.", "In our tests the cohesive energies of 22 transition metals missed by 0.4 eV per atom on average, and a compound carries its elements' errors in proportion.", "The states at the Fermi level are averaged over about 0.1 eV.", "A label such as Pt1 counts that element's sites, in the structure's order.", "Our list of phases has no other structure of this formula, so none was compared."], "values": {"formation_energy_eV_per_atom": -0.93, "energy_above_hull_meV_per_atom": 64, "cohesive_energy_eV_per_atom": 4.75, "band_gap_eV": 0.0, "states_at_fermi_level_per_eV_per_atom": 0.41, "unenhanced_sommerfeld_coefficient_mJ_per_K2_per_mol_of_atoms": 0.96, "density_g_per_cm3": 10.26, "volume_Å3_per_atom": 19.34, "magnetic_order": "none", "formation_energy_with_spin_orbit_eV_per_atom": -0.904, "band_gap_with_spin_orbit_eV": 0.0, "states_at_fermi_level_with_spin_orbit_per_eV_per_atom": 0.42, "dimensions_of_bonding": 3, "is_polar": false, "nearest_neighbours_Å": {"Pt–Ga": 2.48, "Pt–P": 2.48, "Sr–Ga": 3.28}, "neighbours": {"Sr": "6 Ga (2 at 3.28 and 4 at 3.37 Å), 2 P at 3.28 Å and 9 Pt (4 at 3.35, 4 at 3.39 and 1 at 3.55 Å)", "Pt1 and Pt2": "4 Ga at 2.54 Å, 4 Pt at 3.13 Å and 4 Sr at 3.35 Å [distorted cuboctahedron]", "Pt3": "3 Ga (2 at 2.48 and 1 at 2.56 Å), 2 P at 2.48 Å and 5 Sr (4 at 3.39 and 1 at 3.55 Å)", "Ga1": "4 Pt at 2.48 Å and 4 Sr at 3.28 Å", "Ga2": "5 Pt (4 at 2.54 and 1 at 2.56 Å) and 4 Sr at 3.37 Å", "P": "4 Pt at 2.48 Å and 4 Sr at 3.28 Å [distorted PPt₄Sr₄ triangular dodecahedron]"}, "lowest_mixture_of_other_formulas": [{"formula": "SrPt3Ga2", "space_group": "P6/mmm", "share_of_atoms": 0.4, "formation_energy_eV_per_atom": -0.947, "structure_is_by_analogy": true}, {"formula": "SrPtP", "space_group": "P2_13", "share_of_atoms": 0.3, "formation_energy_eV_per_atom": -1.261, "structure_is_by_analogy": true}, {"formula": "SrPt3Ga5", "space_group": "Pnma", "share_of_atoms": 0.3, "formation_energy_eV_per_atom": -0.788, "structure_is_by_analogy": true}], "energy_above_that_mixture_meV_per_atom": 64}, "structure": {"cell": {"a": 4.426, "c": 9.874}, "sites": [["Sr", "2g", 0, 0.5, 0.2542], ["Pt", "1a", 0, 0, 0], ["Pt", "1b", 0.5, 0.5, 0], ["Pt", "2g", 0, 0.5, 0.6141], ["Ga", "1c", 0.5, 0.5, 0.5], ["Ga", "2g", 0, 0.5, 0.8731], ["P", "1d", 0, 0, 0.5]], "relaxed_in": "r²SCAN", "before_relaxation": {"source": "a calculated one from the Alexandria database", "space_group": "P-4m2", "cell": {"a": 4.471, "c": 9.927}, "sites": [["Sr", "2g", 0, 0.5, 0.2539], ["Pt", "1a", 0, 0, 0], ["Pt", "1b", 0.5, 0.5, 0], ["Pt", "2g", 0, 0.5, 0.6152], ["Ga", "1c", 0.5, 0.5, 0.5], ["Ga", "2g", 0, 0.5, 0.8736], ["P", "1d", 0, 0, 0.5]]}}, "notes_on_the_results": {"notes": ["The formation energy is relative to fcc Sr (ferromagnetic in r²SCAN, unlike the real metal; the moments lower that metal by about 8 meV per Sr atom), fcc Pt, α-Ga and black P (measured enthalpies usually start from red P or else from white P, which lies higher).", "No lower state came from starting with parallel or opposed spins."]}, "run_times": {"relaxation_and_ground_state": ["The learned potential PET-MAD, first guess at the structure, which DFT may not use (10 atoms): 11 s on 4 vCPUs (AMD EPYC).", "Our DFT code, r²SCAN single point, 9 runs (10 atoms): from 12 s (192 k-points, light settings) to 24 s (192 k-points, spin-polarised, light settings) on 4 vCPUs (AMD EPYC), summing to 2.8 min.", "Our DFT code, r²SCAN single point, 3 runs (20 atoms, spin-polarised, light settings): from 15 s (98 k-points) to 30 s (128 k-points) on 16 vCPUs (AMD EPYC), summing to 66 s.", "Our DFT code, r²SCAN relaxation (10 atoms, 196 k-points, 5 steps): 36 s on 4 vCPUs (AMD EPYC).", "Our DFT code, r²SCAN single point with band energies (10 atoms, 256 k-points, bands at 126 k-points): 15 s on 16 vCPUs (AMD EPYC).", "Our DFT code, r²SCAN single point with density of states (10 atoms, 147 k-points, 1,176-point k-mesh for the density of states): 15 s on 16 vCPUs (AMD EPYC).", "Our DFT code, r²SCAN+SOC single point with density of states (10 atoms, 147 k-points, 1,176-point k-mesh for the density of states): 39 s on 16 vCPUs (AMD EPYC).", "Together these used 50 vCPU-minutes."]}}